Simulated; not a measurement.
{"material": "amorphous SiO₂/largely crystalline HfO₂ with an oxide layer of 75% Sc and 25% Gd", "family": "dipole layers between amorphous silica and largely crystalline hafnia", "design": {"dopant": "Sc", "codopant": "Gd", "share": 25}, "added_cations_1e14_per_cm2": {"Gd": 1.81, "Sc": 5.44}, "method": "Learned potentials made this structure. NEP89 quenched the two films, and PET-MAD relaxed them, and then, with every mass set to 25 u, melted the middle of the stack at 5000 K, held it at 3200 K for 4.5 ps, cooled it to 1400 K in 9 ps and then to 100 K, and relaxed it. r²SCAN in VASP at 420 eV (PAW, Γ point, dipole correction) then relaxed it for up to 12 steps, towards 0.12 eV/Å. Atoms tagged 0 stayed where the potentials put them, and those tagged 2 moved as one body. A threshold shift is the vacuum step of a blank, which is the same stack with a layer of HfO₂, less this stack's. The learned potential is poor for open 4f shells, so it melted Y in place of Gd, and only the DFT relaxation tells the two apart. There Gd is trivalent, with its 4f electrons held in the core, so their levels are left out of the gap. Our DFT code has no PAW file of Eu, Gd or Yb with 4f in the core, so VASP calculated these cells. The undoped ones are our DFT code's.", "check_against_measurements": "This method missed its check: for six elements, differences between mean shifts were 0.32 V off, where 0.25 was allowed and predicting no change gives 0.44. That supports a large change's direction, and not its size. The other quantities are unchecked. Measured with Gd alone, in other stacks: about −0.35 V from a cap of unknown dose, though +0.11 V without the gate's silicon overlayer (Caraveo-Frescas et al., Applied Physics Letters, 2012). Measured with Sc alone, in other stacks: −0.05 V for a whole film of its oxide, with fixed charge taken out (Adachi et al., ECS Transactions 11(4), 157, 2007).", "limits": "There is no silicon channel, gate metal or fixed charge, and the layer was put at the interface by hand. The potentials have no explicit long-range electrostatics. PET-MAD's energies favour large dipoles more than r²SCAN's do, so it probably exaggerates differences between layers. The slab's free faces can set its gap. The melt's height is fixed by an assumed volume for each oxide, which the added thickness mostly repeats.", "note": "This is one small glass. Its step scatters from glass to glass by 0.6 to 1.2 V, depending on the layer, so only the mean of many is a prediction. A state's shares are of its weight inside VASP's PAW spheres, and another division would give other shares.", "zero_of_the_shifts": "The blank only adds HfO₂ to HfO₂, which should shift nothing, yet its vacuum step lies 0.26 ± 0.05 V from that of the stack with no layer, for an unknown cause. So the zero of these shifts is unsure by about that much, and those from the blank were mostly more negative than the measured ones.", "threshold_shift_of_all_cells_V": {"mean": -0.302, "standard_error": 0.073, "cells": 128, "mean_from_the_stack_with_no_layer": -0.037}, "r2SCAN": {"vacuum_step_hafnia_less_silica_eV": -0.944, "slab_gap_eV": 3.859, "highest_filled_state_shares": {"Si": 0.0, "O": 0.88, "Hf": 0.06, "Sc": 0.07, "Gd": 0.0}, "lowest_empty_state_shares": {"Si": 0.01, "O": 0.09, "Hf": 0.06, "Sc": 0.84, "Gd": 0.01}, "threshold_shift_V": -0.661, "largest_force_left_eV_per_angstrom": 0.15, "dopants": {"Gd": {"effective_coordination_number": 4.62, "oxygen_bond_angstrom": 2.261, "share_of_its_oxygens_on_Si": 0.33, "share_of_its_oxygens_on_Hf": 0.67}, "Sc": {"effective_coordination_number": 4.54, "oxygen_bond_angstrom": 2.037, "share_of_its_oxygens_on_Si": 0.39, "share_of_its_oxygens_on_Hf": 0.57}}, "Si_O_Si_bridges": 42, "oxygens_on_one_Si": 12, "O_O_bonds": 0}, "structure_from_the_learned_potentials": {"cell_angstrom": [10.5, 10.5, 29.0], "elements": "Si Si O O Si O O Si O Si Si Si O O O O Si Si O O O O Si O O O O O Si O Si O O O O O Si O Si O Si O O O O O O O O O Si O Si Si Si Si O Si O O O O O Si Si O O O O O O Si O Hf O Hf O O O O O O O O O Hf O Hf Hf O O O O O O Hf Hf O Hf Hf O O O O O O Hf Hf O Hf Hf Hf O O Hf O Hf O O Hf O Hf O O Hf Hf O Hf O O O O O O Hf O O O O Hf O Hf O O O O O O Sc Sc O O Sc O Gd O Sc Gd Sc O O Sc O O", "tags": "01100001000110100010110101011010010101101011100000010111000111101101010122212111112121121221121211112112222111212221222222221211222111221122111111111111111111111111", "positions_angstrom": [[4.136, 7.156, 6.351], [8.511, 0.441, 11.509], [7.81, 1.805, 10.748], [8.192, 3.64, 8.669], [0.783, 10.255, 6.003], [3.46, 0.611, 9.035], [5.888, 6.121, 8.569], [4.25, 7.462, 11.994], [10.328, 5.417, 7.948], [1.398, 2.364, 6.496], [1.23, 7.497, 5.922], [6.587, 8.868, 12.427], [9.223, 9.677, 10.874], [1.045, 3.868, 6.072], [2.512, 2.773, 10.015], [9.166, 0.664, 8.868], [3.33, 0.616, 7.427], [4.938, 7.411, 8.966], [4.954, 8.932, 12.299], [4.761, 0.127, 6.888], [6.608, 7.416, 16.484], [7.659, 5.608, 13.839], [5.347, 4.935, 7.547], [5.161, 1.249, 13.527], [4.253, 4.158, 8.457], [7.368, 7.996, 11.285], [7.31, 9.97, 7.104], [1.291, 6.434, 9.915], [9.008, 8.036, 10.956], [4.71, 5.647, 6.232], [8.559, 3.245, 10.203], [0.608, 2.029, 7.877], [0.932, 1.259, 5.367], [1.086, 0.623, 10.109], [3.703, 7.352, 7.91], [3.279, 5.016, 10.842], [5.804, 9.42, 7.172], [5.024, 2.984, 10.631], [7.909, 4.275, 12.995], [8.168, 1.87, 6.722], [0.024, 1.494, 9.258], [9.794, 10.191, 6.599], [0.627, 2.061, 14.386], [7.058, 10.446, 12.109], [2.656, 7.146, 12.176], [0.265, 6.257, 5.479], [1.03, 7.616, 7.551], [5.348, 8.243, 6.104], [2.071, 10.156, 7.021], [5.714, 8.797, 8.676], [7.937, 3.423, 7.096], [10.096, 2.755, 10.188], [8.584, 0.428, 7.346], [2.603, 1.182, 10.292], [3.802, 3.778, 9.963], [1.987, 5.914, 11.277], [6.418, 3.913, 6.919], [10.377, 4.962, 6.385], [2.784, 7.264, 5.494], [4.388, 7.371, 10.411], [9.786, 7.385, 12.162], [8.255, 4.331, 11.361], [9.494, 1.064, 12.584], [0.256, 6.779, 8.716], [3.536, 1.156, 13.389], [3.029, 0.138, 14.469], [2.973, 2.084, 6.798], [9.467, 7.488, 9.459], [0.846, 8.879, 5.152], [1.036, 5.095, 12.288], [8.918, 4.305, 6.141], [9.613, 1.832, 14.011], [3.488, 0.339, 23.784], [10.107, 7.336, 22.321], [5.974, 2.087, 22.021], [8.702, 5.729, 19.576], [5.971, 5.586, 22.028], [6.868, 5.274, 18.656], [9.083, 3.398, 13.743], [6.244, 3.045, 16.285], [4.685, 3.809, 20.072], [1.497, 9.662, 17.066], [0.722, 9.085, 22.028], [6.904, 0.084, 16.963], [0.72, 5.588, 22.034], [0.348, 7.589, 17.648], [1.682, 2.086, 18.128], [2.194, 2.088, 23.413], [2.971, 2.208, 19.65], [8.736, 3.836, 23.789], [8.697, 2.092, 21.825], [4.75, 9.075, 18.241], [9.743, 7.628, 15.865], [3.45, 2.094, 21.829], [4.563, 0.308, 20.242], [10.107, 3.837, 22.318], [0.643, 0.503, 18.271], [9.915, 5.911, 18.088], [5.735, 7.138, 18.319], [8.604, 1.989, 19.73], [5.972, 9.086, 22.025], [7.322, 0.169, 19.801], [6.948, 2.378, 18.665], [3.448, 9.085, 21.832], [3.485, 3.836, 23.787], [8.694, 5.586, 21.832], [2.193, 5.586, 23.417], [3.27, 8.995, 19.733], [1.285, 8.558, 14.143], [8.631, 9.118, 19.779], [2.193, 9.085, 23.416], [2.551, 8.963, 15.446], [8.736, 0.339, 23.779], [8.734, 7.337, 23.791], [7.442, 9.085, 23.413], [2.015, 7.498, 19.232], [10.11, 0.337, 22.312], [6.295, 3.835, 23.838], [3.445, 5.586, 21.831], [7.444, 2.088, 23.409], [3.485, 7.336, 23.786], [4.86, 0.337, 22.314], [6.297, 0.339, 23.838], [1.045, 3.835, 23.844], [5.519, 3.806, 18.229], [7.442, 5.585, 23.416], [4.114, 7.568, 15.18], [5.978, 6.648, 14.61], [1.047, 0.338, 23.839], [1.044, 7.339, 23.848], [6.294, 7.337, 23.841], [1.914, 7.204, 16.523], [2.064, 0.134, 19.716], [9.92, 0.383, 20.15], [4.856, 3.836, 22.313], [8.696, 9.083, 21.83], [4.581, 7.272, 20.139], [7.361, 7.648, 19.331], [0.722, 2.088, 22.025], [4.857, 7.334, 22.315], [6.572, 3.33, 13.063], [5.703, 0.448, 18.595], [9.797, 7.416, 20.22], [2.106, 3.968, 19.92], [9.554, 9.234, 17.995], [1.668, 5.116, 14.956], [9.408, 1.678, 17.907], [8.702, 0.994, 15.058], [3.219, 5.878, 15.951], [3.048, 5.616, 19.784], [7.005, 8.483, 13.95], [4.887, 5.013, 15.122], [1.498, 3.69, 13.704], [3.21, 0.873, 11.773], [8.125, 9.023, 15.895], [4.266, 5.558, 17.872], [7.801, 1.81, 16.665], [0.225, 6.8, 14.012], [5.953, 1.847, 11.815], [3.27, 2.75, 13.743], [9.329, 3.846, 20.091], [5.248, 3.151, 14.595], [4.414, 2.0, 18.15], [5.209, 6.468, 12.775]]}, "structure_after_r2SCAN": {"cell_angstrom": [10.5, 10.5, 29.0], "elements": "Si Si O O Si O O Si O Si Si Si O O O O Si Si O O O O Si O O O O O Si O Si O O O O O Si O Si O Si O O O O O O O O O Si O Si Si Si Si O Si O O O O O Si Si O O O O O O Si O Hf O Hf O O O O O O O O O Hf O Hf Hf O O O O O O Hf Hf O Hf Hf O O O O O O Hf Hf O Hf Hf Hf O O Hf O Hf O O Hf O Hf O O Hf Hf O Hf O O O O O O Hf O O O O Hf O Hf O O O O O O Sc Sc O O Sc O Gd O Sc Gd Sc O O Sc O O", "tags": "01100001000110100010110101011010010101101011100000010111000111101101010122212111112121121221121211112112222111212221222222221211222111221122111111111111111111111111", "positions_angstrom": [[4.136, 7.156, 6.351], [8.456, 0.418, 11.476], [7.779, 1.796, 10.727], [8.192, 3.64, 8.669], [0.783, 10.255, 6.003], [3.46, 0.611, 9.035], [5.888, 6.121, 8.569], [4.169, 7.463, 11.962], [10.328, 5.417, 7.948], [1.398, 2.364, 6.496], [1.23, 7.497, 5.922], [6.505, 8.838, 12.348], [9.168, 9.654, 10.843], [1.045, 3.868, 6.072], [2.515, 2.758, 10.013], [9.166, 0.664, 8.868], [3.33, 0.616, 7.427], [4.938, 7.411, 8.966], [4.873, 8.944, 12.227], [4.761, 0.127, 6.888], [6.414, 7.486, 16.435], [7.553, 5.578, 13.858], [5.347, 4.935, 7.547], [5.091, 1.26, 13.53], [4.253, 4.158, 8.457], [7.297, 7.977, 11.206], [7.31, 9.97, 7.104], [1.291, 6.433, 9.9], [8.948, 8.014, 10.91], [4.71, 5.647, 6.232], [8.536, 3.242, 10.207], [0.608, 2.029, 7.877], [0.932, 1.259, 5.367], [1.073, 0.615, 10.1], [3.703, 7.352, 7.91], [3.269, 5.003, 10.837], [5.804, 9.42, 7.172], [5.028, 2.984, 10.624], [7.859, 4.264, 12.994], [8.168, 1.87, 6.722], [0.019, 1.499, 9.259], [9.794, 10.191, 6.599], [0.538, 1.971, 14.422], [6.989, 10.415, 12.045], [2.592, 7.107, 12.169], [0.265, 6.257, 5.479], [1.03, 7.616, 7.551], [5.348, 8.243, 6.104], [2.071, 10.156, 7.021], [5.714, 8.797, 8.676], [7.937, 3.423, 7.096], [10.077, 2.749, 10.202], [8.584, 0.428, 7.346], [2.591, 1.166, 10.288], [3.8, 3.77, 9.962], [1.951, 5.868, 11.258], [6.418, 3.913, 6.919], [10.377, 4.962, 6.385], [2.784, 7.264, 5.494], [4.32, 7.36, 10.382], [9.697, 7.345, 12.121], [8.201, 4.328, 11.358], [9.409, 1.025, 12.583], [0.256, 6.779, 8.716], [3.467, 1.138, 13.382], [2.997, 0.149, 14.506], [2.973, 2.084, 6.798], [9.452, 7.483, 9.425], [0.846, 8.879, 5.152], [0.973, 5.028, 12.21], [8.918, 4.305, 6.141], [9.527, 1.809, 14.002], [3.15, 0.432, 23.674], [9.769, 7.43, 22.21], [5.636, 2.18, 21.91], [8.435, 5.824, 19.486], [5.633, 5.679, 21.917], [6.605, 5.373, 18.612], [9.092, 3.409, 13.695], [6.026, 3.151, 16.249], [4.397, 3.903, 19.983], [1.332, 9.679, 17.046], [0.384, 9.178, 21.918], [6.666, 0.201, 16.9], [0.382, 5.681, 21.923], [0.139, 7.664, 17.554], [1.467, 2.106, 17.981], [1.856, 2.181, 23.302], [2.709, 2.28, 19.525], [8.398, 3.929, 23.678], [8.359, 2.185, 21.714], [4.496, 9.168, 18.137], [9.586, 7.74, 15.776], [3.112, 2.187, 21.718], [4.273, 0.393, 20.128], [9.769, 3.93, 22.207], [0.41, 0.547, 18.186], [9.608, 6.033, 17.98], [5.487, 7.233, 18.246], [8.361, 2.073, 19.638], [5.634, 9.179, 21.915], [7.068, 0.25, 19.688], [6.708, 2.482, 18.608], [3.11, 9.178, 21.721], [3.147, 3.929, 23.676], [8.356, 5.679, 21.722], [1.855, 5.679, 23.307], [3.002, 9.092, 19.618], [1.199, 8.647, 14.073], [8.38, 9.206, 19.68], [1.855, 9.178, 23.305], [2.422, 8.986, 15.429], [8.398, 0.432, 23.668], [8.396, 7.43, 23.68], [7.104, 9.178, 23.303], [1.767, 7.587, 19.112], [9.772, 0.43, 22.201], [5.957, 3.928, 23.728], [3.107, 5.679, 21.72], [7.106, 2.181, 23.298], [3.146, 7.429, 23.675], [4.522, 0.43, 22.204], [5.959, 0.432, 23.728], [0.707, 3.928, 23.734], [5.29, 3.894, 18.168], [7.104, 5.678, 23.305], [3.969, 7.599, 15.124], [5.865, 6.668, 14.594], [0.709, 0.431, 23.728], [0.706, 7.432, 23.738], [5.956, 7.43, 23.73], [1.685, 7.216, 16.4], [1.782, 0.219, 19.649], [9.644, 0.456, 20.061], [4.518, 3.929, 22.203], [8.358, 9.176, 21.72], [4.306, 7.384, 20.034], [7.096, 7.762, 19.236], [0.384, 2.182, 21.915], [4.519, 7.428, 22.204], [6.56, 3.272, 13.076], [5.458, 0.54, 18.505], [9.512, 7.506, 20.132], [1.83, 4.033, 19.734], [9.345, 9.308, 17.91], [1.551, 5.081, 14.879], [9.186, 1.742, 17.838], [8.524, 1.044, 15.021], [3.059, 5.899, 15.881], [2.789, 5.685, 19.67], [6.902, 8.463, 13.875], [4.748, 5.072, 15.043], [1.335, 3.638, 13.662], [3.187, 0.83, 11.764], [7.934, 9.135, 15.824], [4.06, 5.639, 17.791], [7.592, 1.923, 16.603], [0.156, 6.838, 14.014], [5.911, 1.802, 11.81], [3.151, 2.737, 13.673], [9.051, 3.94, 19.997], [5.098, 3.208, 14.517], [4.186, 2.099, 18.069], [5.165, 6.499, 12.74]]}, "run_times": ["melt and quench of 2 cells with the learned potential PET-MAD, 64 runs (164 atoms): 2,049 to 6,253 s each on 4 vCPUs (AMD EPYC, Intel Xeon).", "r²SCAN relaxation in VASP, 128 runs (164 atoms): 1,185 to 4,456 s each on 16 vCPUs (AMD EPYC, Intel Xeon).", "HSE06 single point in VASP, 4 runs (164 atoms): 1,251 to 1,996 s each on 16 vCPUs (AMD EPYC, Intel Xeon)."]}